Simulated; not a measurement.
{"step": "Al(CH3)3Cl* + RuCl(CO)3* → Ru(CH3)Cl(CO)3* + Al(CH3)2Cl*", "face": "RuAl(100)", "about": "Part of a network of reactions for the thermal atomic layer deposition of RuAl on itself. The slab was cut from the crystal at rev-vdW-DF2's lattice (a = 2.993 Å), and is 8.8 Å thick, with its lowest 57% of atoms held and Al outermost. In rev-vdW-DF2 it had the lowest surface energy of 8 endings of 5 low-index faces that aren't polar, each in its smallest cell, at chemical potentials midway between those of the film's equilibria with its two neighbouring solids. In rev-vdW-DF2's tests of this slab with Cl, CO and an adatom, a finer k-mesh than the energies' moved an energy of adsorption by up to 0.02 eV (0.9%), a wider cell (where the site was the same) by 0.02 eV (0.9%), and more held layers by 0.02 eV (1.2%), where the percentages are of those energies' mean size.", "method": "Plane-wave PAW DFT in our DFT code. rev-vdW-DF2 made the structures and vibrations, from starts that learned potentials proposed, and r²SCAN+rVV10, optB88-vdW and RPBE are single points on those structures. optB88-vdW is close kin to rev-vdW-DF2, so their agreement shows little, and RPBE has no dispersion, so it binds large fragments too weakly. A star marks what is adsorbed. Each fragment is alone in its cell on a clean face, where a film that grows is crowded and rough. Energies are electronic, with no zero-point energy unless they say so. The slab is Al72Ru54, with its lowest 72 atoms held, in a cell of 1.61 nm² by 27.5 Å, with a dipole correction. Its k-mesh is 2×2 shifted for structures and 3×3 for energies, which are extrapolated from a Gaussian smearing of 0.2 eV. Each energy had a search for lower electronic states. rev-vdW-DF2's also tested for a magnet, and the other methods have spin only where it found one. Wavenumbers are with the slab held still, so by the reduced mass the stretch of a bond to one of its atoms is too low, by up to about half where that atom is much the lighter. Reactants and products are each at their lowest found, and apart, from runs that aren't among those timed here. For a metal complex that any cycle doses, a whole silane, H2, O2, O3 and N2O, that is only among the forms in which it lands from the gas. Atoms count as bonded within 1.22 times the sum of their covalent radii plus 0.1 Å, and hollows of different stacking aren't told apart.", "search": "The learned potential PET-MAD began 36 scans and 80 guesses with the bonds half made, and refined the lowest, which it also tried at 24 other places. Another learned potential climbed from 32 copies of the lowest tops. DFT tried 1 of the lowest paths, and a lower one may exist. Moves between sites and conformers are taken to be faster than the step. One calculator jumped between all these structures, which is the likely cause of any warning on its trajectory's energy.", "known_errors": ["Against 15 barriers of small molecules on Ru, Rh, Ir and NiAl, derived from measurements (three are those of functionals that match molecular beams, one of them RPBE), the mean absolute error was 0.41 eV (46% of the mean size) in rev-vdW-DF2, 0.50 (55%) in r²SCAN+rVV10, 0.35 (39%) in optB88-vdW and 0.16 (18%) in RPBE. On average rev-vdW-DF2 put the 7 from the gas 0.56 eV (77%) too low, the 5 splittings on the surface 0.29 eV (31%) too low and the 3 recombinations 0.28 eV (22%) too high. In rev-vdW-DF2, 29 differences between them of over 0.2 eV (0.87 on average) were 58% off, and 86% had the right sign. So rev-vdW-DF2 missed our pass mark (0.2 eV and 25%, with differences under 50% off and 85% right in sign). RPBE met it. Trends between faces are barely tested. No measured case had a halogen, a precursor or a large ligand, or was on Mo or a silicide.", "In all 26 whole reactions that were checked against tabulated enthalpies (of metal halides, carbonyls and RuO₄), all four methods put the way from the gaseous precursor to the film too far uphill, by a mean 1.6 to 1.9 eV a molecule (47% to 57% of the mean size). Their spread doesn't show this error, and how it's shared among the steps is unknown.", "A random 162 steps were searched again on PET-MAD alone, about three times as hard and from another seed. In rev-vdW-DF2 its top was over 0.1 eV lower (about 14% of a typical barrier) in 24, and that much higher in 11. Only 10 of the lower ones were converged saddles that lead to the products, and those were at most 0.5 eV lower.", "As a test of the program alone, VASP made r²SCAN+rVV10 single points on the same structures for 1099 steps of smaller fragments without spin. Its barriers differed from our DFT code's by a mean 0.004 eV (0.6% of their mean size), and by at most 0.03."], "outcome": "The top is a saddle that was converged on DFT's forces, with a negative curvature along its mode. DFT relaxations from its two sides gave the structures before and after it. Those could stop at 0.05 eV/Å, so either may be a shelf and no true minimum.", "top_above_the_reactants_eV": {"rev-vdW-DF2": 1.27, "r²SCAN+rVV10": 1.3, "optB88-vdW": 1.15, "RPBE": 1.22, "range": "0.15 eV, 12% of their mean size (0.15 eV without RPBE)"}, "rates": {"about": "By transition-state theory, at kT/h over the highest in free energy of the top and the two sides, with no tunnelling, diffusion or count of equivalent paths. Where two fragments meet, a constant is per site, and is to be multiplied by both coverages. The adsorbate's atoms vibrate harmonically on a rigid slab, with imaginary modes and those under 50 cm⁻¹ raised to that, which understates the entropy of what is loosely bound.", "°C": [200, 300, 400], "forward": {"rev-vdW-DF2_zero_point_change_to_the_top_eV": 0.01, "rev-vdW-DF2_prefactor_over_the_top_at_300_°C_per_s": "1.9e+13", "log10_rate_constant_per_s": {"rev-vdW-DF2": [-0.4, 2.0, 3.7], "r²SCAN+rVV10": [-0.8, 1.7, 3.5], "optB88-vdW": [0.8, 3.0, 4.6], "RPBE": [0.1, 2.4, 4.1], "range": [1.6, 1.3, 1.1], "range_without_RPBE": [1.6, 1.3, 1.1]}}, "backward": {"rev-vdW-DF2_zero_point_change_to_the_top_eV": -0.03, "rev-vdW-DF2_prefactor_over_the_top_at_300_°C_per_s": "4.9e+12", "log10_rate_constant_per_s": {"rev-vdW-DF2": [7.3, 8.3, 9.0], "r²SCAN+rVV10": [7.5, 8.5, 9.1], "optB88-vdW": [7.0, 8.0, 8.8], "RPBE": [3.6, 5.3, 6.4], "range": [3.9, 3.2, 2.7], "range_without_RPBE": [0.5, 0.5, 0.3]}}}, "in_rev-vdW-DF2": {"apart": {"Al(CH3)3Cl*": "Al to 4 Al and 1 Ru; C to 1 Al (×3); Cl to 1 Al", "RuCl(CO)3*": "Ru to 3 Al and 1 Ru; C to 4 Al and 1 Ru; O to 2 Al; Cl to 1 Al", "Al(CH3)2Cl*": "Al to 4 Al and 1 Ru; C to 1 Al; Cl to 1 Al", "Ru(CH3)Cl(CO)3*": "Ru to 1 Al; O to 1 Al (×2); Cl to 1 Al"}, "along_the_path": {"before": {"eV_against_the_top_on_the_structures_mesh": -0.74, "parting_Al1–C2_Å": 2.07, "forming_C2–Ru15_Å": 3.76, "bonded": "Al to 4 Al and 1 Ru; C to 1 Al (×4); Cl to 1 Al (×2); Ru to 1 Al; O to 1 Al (×2)"}, "top": {"eV_against_the_top_on_the_structures_mesh": 0.0, "parting_Al1–C2_Å": 3.26, "forming_C2–Ru15_Å": 2.42, "bonded": "Al to 4 Al and 1 Ru; C to 1 Al (×2); Cl to 1 Al (×2); Ru to 1 Al; O to 1 Al (×2)"}, "after": {"eV_against_the_top_on_the_structures_mesh": -0.48, "parting_Al1–C2_Å": 3.69, "forming_C2–Ru15_Å": 2.17, "bonded": "Al to 4 Al and 1 Ru; C to 1 Al; Cl to 1 Al (×2); Ru to 1 Al; O to 1 Al (×2)"}}, "at_the_top": {"bonds_to_the_slab_Å": {"Al1–Al(s)": [2.54, 2.79, 2.87, 3.03], "Al1–Ru(s)": [2.61], "C2–Al(s)": [2.22], "C6–Al(s)": [2.22], "Cl14–Al(s)": [2.43], "Ru15–Al(s)": [2.8], "O17–Al(s)": [2.19], "O21–Al(s)": [2.3], "Cl22–Al(s)": [2.35]}, "own_bonds_Å": {"Al1–C6": 2.17, "Al1–C10": 2.0, "Al1–Cl14": 2.35, "C2–Ru15": 2.42, "Ru15–C16": 1.82, "C16–O17": 1.19, "Ru15–C18": 1.98, "C18–O19": 1.15, "Ru15–C20": 1.84, "C20–O21": 1.18, "Ru15–Cl22": 2.6}, "bader_charge_e": -2.2, "bader_charges_e": {"Al1": 2.08, "C2": -0.67, "C6": -0.86, "C10": -0.71, "Cl14": -0.87, "Ru15": 0.56, "C16": 0.74, "O17": -1.26, "C18": 0.93, "O19": -1.11, "C20": 0.82, "O21": -1.25, "Cl22": -0.75}, "work_function_eV": {"clean": 3.39, "with_it": 3.99}, "d_band_centre_of_the_bonded_atoms_when_clean_eV": -1.23, "largest_move_of_a_slab_atom_Å": 0.42, "wavenumbers_cm-1": "373i 44 47 55 67 74 82 93 97 101 114 116 130 137 143 157 170 181 188 193 202 207 231 253 264 295 301 321 341 367 377 406 413 444 528 537 552 566 576 581 586 612 648 694 798 838 1173 1210 1247 1351 1380 1386 1399 1409 1734 1815 1999 2901 2911 2915 2967 2980 3000 3004 3097 3153", "structure_Å": "Al1 0.00 0.00 1.76; C2 3.19 0.32 2.35; H3 2.50 1.16 2.42; H4 3.12 -0.46 3.11; H5 4.11 0.32 1.75; C6 -2.08 0.01 2.36; H7 -2.95 0.69 2.26; H8 -1.62 0.35 3.31; H9 -2.47 -1.00 2.55; C10 0.54 -1.43 3.04; H11 -0.30 -2.12 3.23; H12 1.42 -2.03 2.76; H13 0.78 -0.95 4.01; Cl14 0.31 2.18 2.58; Ru15 4.82 2.03 2.90; C16 3.59 3.31 2.48; O17 2.84 4.20 2.21; C18 4.73 1.58 4.83; O19 4.60 1.57 5.97; C20 6.09 3.34 2.65; O21 6.82 4.21 2.31; Cl22 6.62 0.21 2.47; Ru(s) 0.35 0.11 -0.82; Al(s) 0.40 2.35 0.16; Al(s) 2.61 0.09 0.21; Al(s) -1.96 0.13 0.15; Al(s) 0.39 -2.15 0.02; Al(s) 4.63 2.27 0.11; Al(s) 2.52 4.34 0.05; Al(s) 6.74 4.35 0.02; Al(s) 6.71 0.14 0.12"}}, "notes": ["Whatever has over nine atoms other than H is in a wider cell than the rest. Each energy is taken against its own cell's clean slab."], "run_times": ["a search for a fragment's poses with the learned potential PET-MAD (140 atoms): 688 s on 16 vCPUs (Intel Xeon).", "a search for a step's saddles with the learned potential PET-MAD (148 atoms): 5,241 s on 16 vCPUs (Intel Xeon).", "rev-vdW-DF2 search for a saddle and its ends in our DFT code, with the learned potential PET-MAD choosing the steps (148 atoms): 1,457 s on 16 vCPUs (AMD EPYC).", "rev-vdW-DF2 relaxation of a slab in our DFT code (126 atoms): 84 s on 16 vCPUs (AMD EPYC).", "rev-vdW-DF2 single point on a slab in our DFT code, with a search for lower electronic states, 3 runs (126 to 148 atoms): 52 to 2,511 s each on 16 vCPUs (AMD EPYC, Intel Xeon).", "r²SCAN+rVV10 single point on a slab in our DFT code, with a search for lower electronic states, 2 runs (126 to 148 atoms): 325 to 501 s each on 16 vCPUs (AMD EPYC, Intel Xeon).", "optB88-vdW single point on a slab in our DFT code, with a search for lower electronic states, 2 runs (126 to 148 atoms): 91 to 111 s each on 16 vCPUs (AMD EPYC).", "RPBE single point on a slab in our DFT code, with a search for lower electronic states, 2 runs (126 to 148 atoms): 63 to 185 s each on 16 vCPUs (AMD EPYC, Intel Xeon).", "searches for saddles and their ends with a learned potential, and not DFT (148 atoms): 31 s on one shared H100.", "rev-vdW-DF2 force constants of an adsorbate by finite differences in our DFT code, 4 runs (148 atoms): 771 to 1,241 s each on 16 vCPUs (AMD EPYC)."]}